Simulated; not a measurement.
{"formula": "YCu2Se3", "space_group": "C2/m", "property": "relaxed structure and formation energy", "method": {"name": "r²SCAN", "program": "dft", "known_error": "On compounds other than oxides and halides in our tests, it missed measured formation enthalpies by 0.06 eV per atom and volumes by 1.6% on average. Its competing phases and elements may have used any of our builds. Put on one zero, their energies agreed within 0.13 meV per atom in nine of ten, but about one magnetic run in fifty ended in another state."}, "notes": ["A learned potential took the relaxation's first steps, and DFT finished it. No distortion of lower symmetry was looked for, except any that an order of spins or orbitals brings, so the crystal may be unstable against one.", "The hull is built from a list of measured and predicted phases of these elements, in the same method. Most of those were relaxed by a learned potential and then loosely by DFT, which in a few left the potential's cell as it was.", "In our tests the cohesive energies of 22 transition metals missed by 0.4 eV per atom on average, and a compound carries its elements' errors in proportion.", "The states at the Fermi level are averaged over about 0.1 eV.", "A label such as Cu1 counts that element's sites, in the structure's order.", "The formation energy is relative to hcp Y (ferromagnetic in r²SCAN, unlike the real metal; the moments lower that metal by about 40 meV per Y atom), fcc Cu and trigonal Se.", "Our list of phases has no other structure of this formula, so none was compared."], "structure": {"cell": {"a": 20.595, "b": 3.971, "c": 6.848, "beta": 99.63}, "sites": [["Y", "4i", 0.1511, 0, 0.0038], ["Cu", "4i", 0.2091, 0, 0.4248], ["Cu", "4i", 0.4499, 0, 0.8273], ["Se", "4i", 0.0919, 0, 0.3507], ["Se", "4i", 0.2569, 0, 0.7691], ["Se", "4i", 0.4316, 0, 0.172]], "relaxed_in": "r²SCAN", "before_relaxation": {"source": "a calculated one from the Alexandria database", "space_group": "C2/m", "cell": {"a": 20.68, "b": 3.994, "c": 6.925, "beta": 99.84}, "sites": [["Y", "4i", 0.1506, 0, 0.006], ["Cu", "4i", 0.2094, 0, 0.4256], ["Cu", "4i", 0.4504, 0, 0.8331], ["Se", "4i", 0.0915, 0, 0.3485], ["Se", "4i", 0.2563, 0, 0.7705], ["Se", "4i", 0.4311, 0, 0.1757]]}}, "values": {"formation_energy_eV_per_atom": -0.939, "energy_above_hull_meV_per_atom": 90, "cohesive_energy_eV_per_atom": 4.19, "band_gap_eV": 0.0, "states_at_fermi_level_per_eV_per_atom": 0.63, "unenhanced_sommerfeld_coefficient_mJ_per_K2_per_mol_of_atoms": 1.49, "density_g_per_cm3": 5.45, "volume_Å3_per_atom": 23.01, "magnetic_order": "none", "dimensions_of_bonding": 3, "is_polar": false, "nearest_neighbours_Å": {"Cu–Se": 2.38, "Y–Se": 2.76}, "neighbours": {"Y": "6 Se at 2.76 to 2.99 Å and 3 Cu (1 at 2.93 and 2 at 3.23 Å) [YSe₆ octahedron, angles 80 to 103°]", "Cu1": "4 Se (1 at 2.38, 1 at 2.40 and 2 at 2.55 Å), 2 Cu at 2.70 Å and 1 Y at 2.93 Å [CuSe₄ tetrahedron, angles 102 to 116°]", "Cu2": "4 Se (2 at 2.41, 1 at 2.44 and 1 at 2.45 Å), 1 Cu at 2.87 Å and 2 Y at 3.23 Å [CuSe₄ tetrahedron, angles 106 to 113°]", "Se1": "3 Cu (1 at 2.38 and 2 at 2.41 Å) and 1 Y at 2.85 Å", "Se2": "3 Cu (1 at 2.40 and 2 at 2.55 Å) and 3 Y (1 at 2.92 and 2 at 2.99 Å)", "Se3": "2 Cu at 2.44 and 2.45 Å (72° apart) and 2 Y at 2.76 Å"}, "shortest_distances_of_other_pairs_Å": {"Y–Y": 3.97}, "lowest_mixture_of_other_formulas": [{"formula": "Cu3Se2", "space_group": "P-42_1m", "share_of_atoms": 0.417, "formation_energy_eV_per_atom": -0.191, "structure_is_from": "the Materials Project"}, {"formula": "Y2Se3", "space_group": "Fddd", "share_of_atoms": 0.417, "formation_energy_eV_per_atom": -2.198, "structure_is_from": "the Materials Project"}, {"formula": "CuSe", "space_group": "P-3m1", "share_of_atoms": 0.167, "formation_energy_eV_per_atom": -0.203, "structure_is_from": "our own calculations"}], "energy_above_that_mixture_meV_per_atom": 90}, "notes_on_the_results": {"notes": ["Through its 6 Se, Y shares a face with 1 Cu, edges with 4 Y and 2 Cu, and corners with 9 Cu. Through its 4 Se, Cu1 shares a face with 1 Y, edges with 2 Cu, and corners with 7 Y and 4 Cu (Cu–Se–Cu 102 to 112°). Through its 4 Se, Cu2 shares edges with 2 Y and 1 Cu, and corners with 2 Y and 4 Cu (Cu–Se–Cu 111 to 112°).", "No lower state came from starting with parallel or opposed spins."]}, "run_times": {"relaxation_and_ground_state": ["The learned potential PET-MAD, first guess at the structure, which DFT may not use (12 atoms): 17 s on 4 vCPUs (AMD EPYC).", "r²SCAN single point, 4 runs (12 atoms): from 22 s (135 k-points, light settings) to 24 s (36 k-points, spin-polarised) on 4 vCPUs (Intel Xeon), summing to 91 s.", "r²SCAN single point, 10 runs: from 5 s (12 atoms, 196 k-points, light settings) to 1.7 min (24 atoms, 98 k-points, spin-polarised, light settings) on 16 vCPUs, summing to 3.7 min.", "r²SCAN relaxation (12 atoms, 162 k-points, 6 steps): 25 s on 16 vCPUs (Intel Xeon).", "r²SCAN single point with band energies (12 atoms, 200 k-points, bands at 254 k-points): 22 s on 16 vCPUs (Intel Xeon).", "Together these used 79 vCPU-minutes."]}}